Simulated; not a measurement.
{"formula": "NbI3", "space_group": "C2/m", "property": "lattice thermal conductivity", "of": {"temperature_K": 300}, "method": {"name": "harmonic phonons by finite displacements in r²SCAN+rVV10", "program": "Our DFT code for the forces and phonopy 4.13 for the interpolation, with our own scripts for the force constants and sums", "known_error": "In our tests of r²SCAN, 11 of 136 crystals with a measured structure had an imaginary mode, and in 7 crystals whose lowest mode was at 20i to 73i cm⁻¹, VASP's lay within 9 cm⁻¹ of it."}, "notes": ["Wavevectors q are in the reciprocal axes of the conventional cell. After ≡ comes the shortest equivalent one.", "The values leave out spin–orbit coupling.", "The remaining notes are on the crystal's structure and ground state.", "Without a U, the gap in r²SCAN+rVV10 of a compound with moments on an open d shell can be several times too narrow.", "r²SCAN+rVV10 can choose the wrong magnetic order, or give one to a crystal that really has none."], "caution": "Some of these results are doubtful; see the notes after them.", "values": {"conductivity_W_per_m_K": null}, "structure": {"cell": {"a": 7.213, "b": 12.468, "c": 6.467, "beta": 90.59}, "sites": [["Nb", "2a", 0, 0, 0], ["Nb", "2c", 0, 0, 0.5], ["I", "4i", 0.3247, 0, 0.2477], ["I", "8j", 0.1627, 0.1624, 0.7489]], "relaxed_in": "r²SCAN+rVV10", "starting_structure": "a calculated one from the Materials Project"}, "ground_state": {"method": "r²SCAN+rVV10", "program": "our DFT code", "energy_above_hull_meV_per_atom": 39, "magnetic_order": "antiferromagnetic"}, "notes_on_the_results": {"notes": ["No conductivity was calculated, since the Boltzmann equation needs every phonon to be real.", "There are imaginary modes at 3 of the 6 wavevectors that were calculated. The lowest calculated mode is 102i cm⁻¹ at the zone-boundary point q = (1, 0, 0) ≡ (0, 1, 0). It has 79% of its kinetic energy on Nb and 21% on I. Nb moves furthest. So the crystal would distort at 0 K, unless zero-point motion prevents it. Heat can make such a structure stable, which harmonic phonons can't show.", "The remaining notes are on the crystal's structure and ground state.", "In its magnetic order, a distortion strains the crystal by up to 0.3%, which is averaged out in the structure that is given."]}, "run_times": {"this_property": ["Our DFT code, r²SCAN+rVV10 single point, 64 runs (spin-polarised): from 62 s (16 atoms, 120 k-points) to 6.2 min (32 atoms, 60 k-points) on 16 vCPUs (AMD EPYC), summing to 2.9 h.", "Our DFT code, PBEsol+U single point, 4 runs (16 atoms, spin-polarised): from 11 s (8 k-points, light settings) to 24 s (16 k-points) on 4 vCPUs (AMD EPYC), summing to 72 s.", "Our DFT code, PBEsol+U search for the lowest filling of the orbitals, 2 runs (16 atoms, 4 k-points, spin-polarised, light settings): 12 s to 3.1 min each on 4 vCPUs (AMD EPYC).", "Our DFT code, PBEsol+U relaxation, 2 runs (16 atoms, spin-polarised): 30 s (16 k-points, 8 steps) and 35 s (64 k-points, 2 steps) on 16 vCPUs (AMD EPYC).", "Our DFT code, PBEsol+U single point with band energies, 2 runs (16 atoms, 64 k-points, spin-polarised): 30 s (bands at 33 k-points) and 99 s (bands at 100 k-points) on 16 vCPUs (AMD EPYC).", "Our DFT code, PBEsol+U DFPT permittivity and Born charges with their ground state (16 atoms, 32 k-points, 192-point k-mesh for the field's response in a reduced basis, spin-polarised): 8.2 min on 32 vCPUs (Intel Xeon).", "phonopy, phonon spectrum and thermal properties from given force constants (8 atoms): 3 s on 4 vCPUs (AMD EPYC).", "phonopy, phonon density of states from given force constants (8 atoms): 2 s on 4 vCPUs (AMD EPYC).", "Together these used 52 vCPU-hours."]}}